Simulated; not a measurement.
{"formula": "LaAg5F8", "space_group": "I-4m2", "property": "effective masses", "method": {"name": "r²SCAN without spin–orbit coupling or phonons, as the bare bands' conductivity masses, averaged over each edge's carriers at 300 K", "program": "The DFT code and BoltzTraP2 26.3.1"}, "notes": ["A carrier's mass is the harmonic mean over directions.", "The distance to the next band is the least at one k-point, among the states within 0.1 eV of the edge.", "Values are capped at 50 mₑ. A heavier mass is only rough, and the interpolation's noise can make it far too light.", "Coordinates of k are in the reciprocal axes of the conventional cell.", "The remaining notes are on the crystal's structure and ground state.", "r²SCAN puts Cu's and Ag's filled d levels too high, so such a compound's gap is typically 1 to 2 eV too narrow, and can close."], "caution": "Some of these results are doubtful; see the notes after them.", "values": {"electron_mass_mₑ": 0.56, "electron_masses_by_direction_mₑ": {"in the ab plane": 0.63, "along c": 0.47}, "electron_density_of_states_mass_mₑ": 0.56, "effective_density_of_conduction_states_at_300_K_per_cm3": 1.1e+19, "conduction_bottom_at": "Γ", "distance_to_the_next_conduction_band_eV": 3.61, "hole_mass_mₑ": 7.3, "hole_masses_by_direction_mₑ": {"in the ab plane": 5.0, "along c": "over 50"}, "hole_density_of_states_mass_mₑ": 13, "effective_density_of_valence_states_at_300_K_per_cm3": 1.2e+21, "valence_top_at": "zone-boundary point k = (0.5, 0.5, 0.5)", "distance_to_the_next_valence_band_eV": 0.13}, "structure": {"cell": {"a": 7.572, "c": 7.46}, "sites": [["Ag", "2a", 0, 0, 0], ["Ag", "8i", 0.2474, 0, 0.3272], ["La", "2c", 0, 0.5, 0.25], ["F", "8i", 0.2014, 0, 0.6492], ["F", "8i", 0.3133, 0, 0.0197]], "relaxed_in": "r²SCAN", "starting_structure": "a calculated one from the Alexandria database"}, "ground_state": {"method": "r²SCAN", "program": "dft", "energy_above_hull_meV_per_atom": 41, "magnetic_order": "none"}, "notes_on_the_results": {"notes": ["Holes, whose edge lies at the zone-boundary point k = (0.5, 0.5, 0.5): 5.05 mₑ in the ab plane and 65 along c, with a harmonic mean of 7.29. Their density-of-states mass, with all bands and valleys, is 13.2 mₑ. At the edge's own wavevector, the next band lies 0.20 eV lower. Among the states within 0.1 eV of the edge, that vertical distance falls to about 0.13 eV.", "HSE06 puts the valence top at zone-boundary point k = (0.5, 0.5, 0), so the holes' masses may differ from these.", "The gap of these bands, 1.29 eV, is well under HSE06's with spin–orbit coupling, 2.62, so their edges may be other states than the real ones, or have other shapes."], "on_the_method": {"known_error": "We have no test on bands as narrow as its holes', whose masses depend strongly on the functional, and whose real carriers often hop as small polarons."}}, "run_times": {"this_property": ["r²SCAN single point with band energies, 4 runs (14 atoms, 45 k-points): from 10 s (bands at 1 k-point) to 18 s (bands at 55 k-points) on 4 vCPUs (AMD EPYC), summing to 55 s.", "r²SCAN single point with band energies, 3 runs (14 atoms, 45 k-points): from 18 s (bands at 188 k-points) to 26 s (bands at 320 k-points) on 16 vCPUs (AMD EPYC), summing to 65 s.", "BoltzTraP2, band interpolation and Boltzmann transport (14 atoms, 6 bands, 242 irreducible k-points): 11 s on 4 vCPUs (AMD EPYC).", "Together these used 22 vCPU-minutes."]}}